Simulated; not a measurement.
{"formula": "BaSr3Ca2", "space_group": "Cmcm", "property": "plasma frequency and Fermi velocity", "method": {"name": "r²SCAN", "program": "The DFT code and BoltzTraP2 26.3.1", "known_error": "In our tests on 28 metals, its plasma frequencies missed the measured ones by 13% in the median and were mostly too high, most of all in the magnets Fe and FeSn, at 1.7 and 2.6 times the measured."}, "notes": ["BoltzTraP2 interpolated the bands from 156 irreducible k-points. The sums over the Fermi surface are at 300 K, without spin–orbit coupling. The plasma frequency is Drude's, unscreened. All electrons are taken to have one mean free path λ, which isn't calculated. Correlations that make electrons heavier are left out.", "These are the figures of the magnetic order that is given, and can change much with that order."], "caution": "The crystal's structure or ground state is in some doubt; see the notes after the results.", "values": {"plasma_frequency_eV": 1.63, "rms_fermi_velocity_1e5_m_per_s": 2.99, "resistivity_times_mean_free_path_1e-16_ohm_m2": 59.1, "lowest_plasma_frequency_eV": 1.55, "highest_plasma_frequency_eV": 1.75, "resistivity_times_mean_free_path_along_best_axis_1e-16_ohm_m2": 51.9, "resistivity_times_mean_free_path_along_worst_axis_1e-16_ohm_m2": 67.2}, "structure": {"cell": {"a": 20.933, "b": 7.472, "c": 8.167}, "sites": [["Ba", "4c", 0, 0.2331, 0.25], ["Sr", "4c", 0, 0.7341, 0.25], ["Sr", "8g", 0.1832, 0.9922, 0.25], ["Ca", "8e", 0.3516, 0, 0]], "relaxed_in": "r²SCAN", "starting_structure": "a calculated one from the Alexandria database"}, "ground_state": {"method": "r²SCAN", "program": "dft", "energy_above_hull_meV_per_atom": 78, "magnetic_order": "ferromagnetic", "kind_of_order_is_decided_in_this_method": false}, "notes_on_the_results": {"notes": ["The plasma frequency is 1.75 eV along c, 1.59 along b and 1.55 along a, with a root mean square of 1.63.", "The resistivity times λ is 51.9 × 10⁻¹⁶ Ω m² along c, 60.1 along b and 67.2 along a, with a harmonic mean of 59.1.", "The mean plasma frequency is 1.37 eV for the majority spin and 0.88 eV for the minority spin, which add in squares. In these sums the two spins have 0.38 and 0.23 states per eV and atom, with root-mean-square velocities of 3.17 and 2.65 × 10⁵ m/s. With one relaxation time, the current's spin polarisation is 41%, in favour of the majority spin.", "The remaining notes are on the crystal's structure and ground state.", "Another structure of this formula, one from Alexandria in space group P4/mmm, lies 35 meV per atom below the crystal.", "DFT often gives a metal weak moments that the real one lacks, so this one's may not be real.", "In its magnetic order, a distortion shifts atoms by up to 0.01 Å, which is averaged out in the structure that is given."]}, "run_times": {"this_property": ["r²SCAN single point with band energies, 5 runs (12 atoms, 144 k-points, spin-polarised): from 2.9 min (bands at 34 k-points) to 5.1 min (bands at 320 k-points) on 16 vCPUs (Intel Xeon), summing to 21 min.", "BoltzTraP2, band interpolation and Boltzmann transport, 3 runs (12 atoms): from 3 s (20 bands, 156 irreducible k-points) to 4 s (19 bands, 70 irreducible k-points) on 4 vCPUs (AMD EPYC), summing to 11 s.", "Together these used 5.7 vCPU-hours."]}}